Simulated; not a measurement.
{"series": "Permittivity and gap: perovskite SrTiO₃ with 1 Bi for Sr in 4 formula units, made neutral, in the lowest arrangement found, stress-free", "what_changes": "what makes it neutral", "about": "These values are gathered from the members' own records, and the series may have further members that aren't given here. A pair of members is compared in the methods that have both. The methods disagree on it if two put it in opposite orders, each by more than any stated margin, and it's otherwise too close to tell if one is within that margin. Signs are counted likewise. A percentage is null where the mean size is within the margin. Agreement between methods doesn't show that they're right.", "quantities": [{"quantity": "1000 over the mean static permittivity", "methods_and_checks": ["DFT in VASP at 0 K, in small ordered cells, from structures that the learned potential PET-MAD proposed. Each functional has its own relaxations. A ferroelectric cell's permittivity is that of one frozen domain. So a dopant or strain that makes it more polar can lower it here, and yet raise it at room temperature, by bringing the Curie point nearer. No such permittivity has a check against measurements. Of the checks against measurements that bear on such cells, r²SCAN+rVV10 passed 2 and missed 3, as the members' records say. It missed the check of changes with doping and alloying. A doped cell is one arrangement in one shape of cell, either of which can decide the sign of a change. Undoped SrTiO₃ is slightly ferroelectric here in r²SCAN+rVV10 and PBEsol, but not in the LDA, so a change that undoes this can raise its permittivity. The real crystal isn't polar even when cold, because of its ions' quantum motion, which is left out here."], "members": [{"member": "1 Li for Sr", "note": "By formal charges, its ions' shifts give a polarisation in µC/cm² of 47 in r²SCAN+rVV10, 46.1 in PBEsol and 40 in the LDA. Its own record lists a doubt.", "r²SCAN+rVV10": 17.0, "PBEsol": 14.3, "LDA": 12.8}, {"member": "1 Na for Sr", "note": "By formal charges, its ions' shifts give a polarisation in µC/cm² of 39.9 in r²SCAN+rVV10, 38.8 in PBEsol and 31.9 in the LDA. Its own record lists a doubt.", "r²SCAN+rVV10": 18.1, "PBEsol": 14.5, "LDA": 10.9}], "agreement": {"margin": 0.4, "all methods": {"on_each_member's_sign": {"agree": 2, "disagree": 0}, "on_each_pair's_order": {"agree": 0, "disagree": 1}}, "PBEsol against r²SCAN+rVV10": {"on_each_member's_sign": {"agree": 2, "disagree": 0}, "on_each_pair's_order": {"agree": 0, "disagree": 0, "too_close_to_tell": 1}, "mean_difference": -3.15, "mean_absolute_difference_as_percent_of_the_mean_size": 17.9, "mean_absolute_difference_in_changes_between_members_as_percent_of_their_mean_size": 81.8}, "LDA against r²SCAN+rVV10": {"on_each_member's_sign": {"agree": 2, "disagree": 0}, "on_each_pair's_order": {"agree": 0, "disagree": 1}, "mean_difference": -5.7, "mean_absolute_difference_as_percent_of_the_mean_size": 32.5, "mean_absolute_difference_in_changes_between_members_as_percent_of_their_mean_size": 272.7}}}, {"quantity": "the permittivity between fields of ±1 MV/cm along the most polarisable axis", "methods_and_checks": ["DFT in VASP at 0 K, in small ordered cells, from structures that the learned potential PET-MAD proposed. Each functional has its own relaxations. Of the checks against measurements that bear on such cells, r²SCAN+rVV10 passed none and missed 1, as the members' records say. A doped cell is one arrangement in one shape of cell, either of which can decide the sign of a change."], "members": [{"member": "1 Li for Sr", "note": "Its own record lists a doubt.", "r²SCAN+rVV10": 80.6, "PBEsol": 93.0, "LDA": 96.9}, {"member": "1 Na for Sr", "note": "Its own record lists a doubt.", "r²SCAN+rVV10": 71.9, "PBEsol": 95.3, "LDA": 125.0}], "agreement": {"margin": 2.4, "all methods": {"on_each_member's_sign": {"agree": 2, "disagree": 0}, "on_each_pair's_order": {"agree": 0, "disagree": 1}}, "PBEsol against r²SCAN+rVV10": {"on_each_member's_sign": {"agree": 2, "disagree": 0}, "on_each_pair's_order": {"agree": 0, "disagree": 0, "too_close_to_tell": 1}, "mean_difference": 17.9, "mean_absolute_difference_as_percent_of_the_mean_size": 23.5, "mean_absolute_difference_in_changes_between_members_as_percent_of_their_mean_size": 126.4}, "LDA against r²SCAN+rVV10": {"on_each_member's_sign": {"agree": 2, "disagree": 0}, "on_each_pair's_order": {"agree": 0, "disagree": 1}, "mean_difference": 34.7, "mean_absolute_difference_as_percent_of_the_mean_size": 45.5, "mean_absolute_difference_in_changes_between_members_as_percent_of_their_mean_size": 423.0}}}, {"quantity": "the gap, in eV", "methods_and_checks": ["DFT in VASP at 0 K, in small ordered cells, from structures that the learned potential PET-MAD proposed. Each functional has its own relaxations, but for the hybrids and any G₀W₀, which are on the r²SCAN+rVV10 structures. Of the checks against measurements that bear on such cells, HSE06 passed 1 and missed none, as the members' records say. A doped cell is one arrangement in one shape of cell, either of which can decide the sign of a change."], "members": [{"member": "1 Li for Sr", "note": "Its own record lists a doubt.", "r²SCAN+rVV10": 2.75, "PBEsol": 2.35, "LDA": 2.28, "HSE06": 3.88, "dielectric-dependent hybrid": 3.87}, {"member": "1 Na for Sr", "note": "Its own record lists a doubt.", "r²SCAN+rVV10": 2.7, "PBEsol": 2.29, "LDA": 2.22, "HSE06": 3.86, "dielectric-dependent hybrid": 3.84}], "agreement": {"margin": 0.02, "all methods": {"on_each_member's_sign": {"agree": 2, "disagree": 0}, "on_each_pair's_order": {"agree": 0, "disagree": 0, "too_close_to_tell": 1}}, "PBEsol against r²SCAN+rVV10": {"on_each_member's_sign": {"agree": 2, "disagree": 0}, "on_each_pair's_order": {"agree": 1, "disagree": 0}, "mean_difference": -0.405, "mean_absolute_difference_as_percent_of_the_mean_size": 14.9, "mean_absolute_difference_in_changes_between_members_as_percent_of_their_mean_size": 20.0}, "LDA against r²SCAN+rVV10": {"on_each_member's_sign": {"agree": 2, "disagree": 0}, "on_each_pair's_order": {"agree": 1, "disagree": 0}, "mean_difference": -0.475, "mean_absolute_difference_as_percent_of_the_mean_size": 17.4, "mean_absolute_difference_in_changes_between_members_as_percent_of_their_mean_size": 20.0}, "HSE06 against r²SCAN+rVV10": {"on_each_member's_sign": {"agree": 2, "disagree": 0}, "on_each_pair's_order": {"agree": 0, "disagree": 0, "too_close_to_tell": 1}, "mean_difference": 1.14, "mean_absolute_difference_as_percent_of_the_mean_size": 42.0, "mean_absolute_difference_in_changes_between_members_as_percent_of_their_mean_size": 60.0}, "dielectric-dependent hybrid against r²SCAN+rVV10": {"on_each_member's_sign": {"agree": 2, "disagree": 0}, "on_each_pair's_order": {"agree": 1, "disagree": 0}, "mean_difference": 1.13, "mean_absolute_difference_as_percent_of_the_mean_size": 41.5, "mean_absolute_difference_in_changes_between_members_as_percent_of_their_mean_size": 40.0}}}]}